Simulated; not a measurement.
{"formula": "La2Rh6B", "space_group": "Fm-3m", "property": "surface energy and work function", "of": {"face": "(1 0 0)", "termination": "half a plane of La2Rh2, with Rh4B at 2.06 Å beneath it as cut"}, "method": {"name": "r²SCAN on a slab", "program": "dft", "known_error": "In our r²SCAN tests, work functions were 0.2 eV too low on average and up to 0.7 (37 faces of 16 crystals), and five elements' mean surface energies within 21% of measurement; compounds' are untested."}, "notes": ["The surface stress is rough: in our test on one face of a metal, it went from 0.8 to 1.9 N/m with the mesh and the thickness.", "The cut leaves half of one plane on each side, and a face that ends in a whole plane can have very different values.", "The cut breaks 34.4 La–Rh (2.95 Å), 22.9 Rh–Rh (3.02 Å) and 5.7 Rh–B (2.14 Å) bonds per nm², for the two new faces together.", "The slab is bare and stoichiometric. A learned potential (PET-OMat) chose its cut and starting positions, from which r²SCAN relaxed it. A reconstruction may have been missed, and no other thickness was tried."], "values": {"surface_energy_J_per_m2": 1.89, "work_function_eV": 2.82, "tensile_surface_stress_averaged_over_directions_N_per_m": 1.8, "outer_atoms_move_out_from_slab_middle_A": {"Rh": -0.52, "La": -0.24}}, "structure": {"cell": {"a": 8.351}, "sites": [["La", "8c", 0.25, 0.25, 0.25], ["Rh", "24e", 0.2559, 0, 0], ["B", "4a", 0, 0, 0]], "relaxed_in": "r²SCAN", "starting_structure": "a calculated one from the Alexandria database", "slab": {"atoms": 27, "thickness_A": 12.5, "surface_cell": {"a": 5.91, "b": 5.91, "gamma": 90.0}}}, "ground_state": {"method": "r²SCAN", "program": "dft", "energy_above_hull_meV_per_atom": 34, "magnetic_order": "none"}, "notes_on_the_results": {"notes": ["Another cut of this face gives 1.86 J/m², as the mean of its two sides."]}, "run_times": {"this_property": ["The learned potential PET-OMat, first guess at the structure, which DFT may not use (9 atoms): 10 s on 4 vCPUs (AMD EPYC).", "The learned potential PET-OMat, screening and relaxations of candidate slabs, 3 runs (at most 112 atoms): from 21 s (1 face) to 92 s (7 faces) on 16 vCPUs, summing to 2.3 min.", "r²SCAN relaxation in a fixed cell (27 atoms, 49 k-points, cell with vacuum, 4 steps): 51 s on 4 vCPUs (Intel Xeon 6975P-C).", "r²SCAN relaxation in a fixed cell, 5 runs (cell with vacuum): from 33 s (27 atoms, 49 k-points, 5 steps) to 83 s (36 atoms, 35 k-points, 5 steps) on 16 vCPUs (Intel Xeon), summing to 4.3 min.", "r²SCAN single point, 4 runs: from 39 s (27 atoms, 100 k-points, cell with vacuum) to 3.0 min (9 atoms, 1,540 k-points) on 4 vCPUs, summing to 6.0 min.", "r²SCAN single point, 5 runs (cell with vacuum): from 54 s (36 atoms, 70 k-points) to 99 s (27 atoms, 100 k-points) on 16 vCPUs (Intel Xeon), summing to 6.3 min.", "Together these used 3.9 vCPU-hours.", "These runs were for 6 cuts of its faces together."]}}